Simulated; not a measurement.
{"formula": "Ni7Ge2Si", "space_group": "I4/mmm", "property": "relaxed structure and formation energy", "method": {"name": "r²SCAN", "program": "dft", "known_error": "On alloys and other crystals with few anions or none in our tests, it missed measured formation enthalpies by 0.05 eV per atom and volumes by 1.5% on average. Its competing phases and elements may have used any of our builds. Put on one zero, their energies agreed within 0.13 meV per atom in nine of ten, but about one magnetic run in fifty ended in another state."}, "notes": ["A learned potential took the relaxation's first steps, and DFT finished it. No distortion of lower symmetry was looked for, except any that an order of spins or orbitals brings, so the crystal may be unstable against one.", "The hull is built from a list of measured and predicted phases of these elements, in the same method. Most of those were relaxed by a learned potential and then loosely by DFT, which in a few left the potential's cell as it was.", "In our tests the cohesive energies of 22 transition metals missed by 0.4 eV per atom on average, and a compound carries its elements' errors in proportion.", "The states at the Fermi level are averaged over about 0.1 eV.", "A label such as Ni1 counts that element's sites, in the structure's order.", "The formation energy is relative to ferromagnetic fcc Ni, diamond Ge and diamond Si.", "Our list of phases has no other structure of this formula, so none was compared."], "values": {"formation_energy_eV_per_atom": -0.251, "energy_above_hull_meV_per_atom": 90, "cohesive_energy_eV_per_atom": 4.75, "band_gap_eV": 0.0, "states_at_fermi_level_per_eV_per_atom": 0.44, "unenhanced_sommerfeld_coefficient_mJ_per_K2_per_mol_of_atoms": 1.03, "density_g_per_cm3": 8.06, "volume_Å3_per_atom": 12.04, "magnetic_order": "none", "dimensions_of_bonding": 3, "is_polar": false, "nearest_neighbours_Å": {"Ni–Ge": 2.34, "Ni–Ni": 2.42, "Ni–Si": 2.42}, "neighbours": {"Ni1": "8 Ni at 2.42 Å and 4 Si at 2.57 Å [cuboctahedron]", "Ni2": "4 Ge at 2.34 Å and 6 Ni (4 at 2.57 and 2 at 2.97 Å)", "Ni3": "2 Ge at 2.35 Å, 7 Ni (2 at 2.42, 4 at 2.57 and 1 at 2.97 Å) and 2 Si at 2.42 Å", "Ge": "8 Ni (4 at 2.34 and 4 at 2.35 Å) [cube]", "Si": "12 Ni (8 at 2.42 and 4 at 2.57 Å) [cuboctahedron]"}, "shortest_distances_of_other_pairs_Å": {"Ge–Ge": 3.63, "Si–Si": 3.63}, "lowest_mixture_of_other_formulas": [{"formula": "Ni6Ge2Si", "space_group": "P-62m", "share_of_atoms": 0.6, "formation_energy_eV_per_atom": -0.363, "structure_is_from": "OQMD"}, {"formula": "Ni3Ge", "space_group": "Pm-3m", "share_of_atoms": 0.267, "formation_energy_eV_per_atom": -0.244, "structure_is_from": "the Materials Project"}, {"formula": "Ni3Si", "space_group": "Pm-3m", "share_of_atoms": 0.133, "formation_energy_eV_per_atom": -0.437, "structure_is_from": "the Materials Project"}], "energy_above_that_mixture_meV_per_atom": 90}, "structure": {"cell": {"a": 3.629, "c": 18.283}, "sites": [["Ni", "2a", 0, 0, 0], ["Ni", "4d", 0, 0.5, 0.25], ["Ni", "8g", 0, 0.5, 0.0874], ["Ge", "4e", 0, 0, 0.1691], ["Si", "2b", 0, 0, 0.5]], "relaxed_in": "r²SCAN", "before_relaxation": {"source": "a calculated one from the Alexandria database", "space_group": "I4/mmm", "cell": {"a": 3.643, "c": 18.79}, "sites": [["Ni", "2a", 0, 0, 0], ["Ni", "4d", 0, 0.5, 0.25], ["Ni", "8g", 0, 0.5, 0.0869], ["Ge", "4e", 0, 0, 0.1691], ["Si", "2b", 0, 0, 0.5]]}}, "notes_on_the_results": {"notes": ["No lower state came from starting with parallel spins."]}, "run_times": {"relaxation_and_ground_state": ["The learned potential PET-OMat, first guess at the structure, which DFT may not use (10 atoms): 8 s on 4 vCPUs (Intel Xeon).", "r²SCAN single point, 5 runs (10 atoms): from 9 s (256 k-points, light settings) to 23 s (800 k-points) on 4 vCPUs (Intel Xeon), summing to 84 s.", "r²SCAN relaxation (10 atoms, 324 k-points, 9 steps): 35 s on 4 vCPUs (Intel Xeon).", "r²SCAN relaxation (10 atoms, 800 k-points, 4 steps): 8 s on 16 vCPUs (AMD EPYC).", "r²SCAN single point with band energies (10 atoms, 512 k-points, bands at 184 k-points): 6 s on 16 vCPUs (AMD EPYC).", "Together these used 12 vCPU-minutes."]}}